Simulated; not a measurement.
{"formula": "Zr5IrZn4", "space_group": "P4/mmm", "property": "optical response and colour of a metal", "method": {"name": "r²SCAN", "program": "dft", "known_error": "In our tests on 21 metals, its reflectance near 633 nm missed the measured one by 4 percentage points in the median, but by 19 to 28 in copper, TiN and AuAl₂, and in an earlier test by 38 in VN."}, "notes": ["The spectrum is that of independent particles, without local fields or spin–orbit coupling. The free electrons' damping isn't calculated, but taken as 0.1 eV. The transitions between bands are smeared by 0.1 eV, and their lifetimes, which would smooth peaks and dips, are left out.", "A reflectance is a flat surface's at normal incidence, and the colour is that of its mirror reflection in daylight. They and ε are means over polarisations. The film is free-standing and has that mean ε, and the sunlight is AM1.5G. The sphere is far smaller than the wavelength, and a value for a range is a mean over photon energy.", "The lowest plasmon is taken as the first energy at which ε₁ rises through zero with an ε₂ under 2, or under 5 if that zero is sharp. The strongest peak of energy loss can lie far higher. Over 8 eV ε₁ often grazes zero, so the plasmon can be many eV wide, and another zero could have counted. Its energy hasn't been tested against measurement."], "values": {"unscreened_plasma_energy_of_free_electrons_eV": 2.89, "least_unscreened_plasma_energy_over_polarisations_eV": 1.84, "polarisation_of_plasmon_and_onset": "across c", "lowest_plasmon_eV": 15.39, "interband_onset_eV": null, "reflectance_percent": {"450 nm": 52, "550 nm": 58, "633 nm": 57, "650 nm": 57}, "permittivity_at_633_nm": {"ε1": 1.8, "ε2": 27}, "interband_ε2": {"0.5 eV": 53, "0.75 eV": 38, "1 eV": 34, "1.25 eV": 26, "1.5 eV": 27, "2 eV": 26, "3 eV": 12, "5 eV": 8.2}, "colour_CIELAB": {"L*": 80, "a*": -2, "b*": 5, "C*": 5}, "sunlight_absorbed_by_an_opaque_piece_percent": 44, "daylight_through_a_10_nm_film_percent": 20, "width_of_hyperbolic_range_eV": 0.0, "absorption_of_a_small_sphere_in_water_um2_per_um3": {"400 to 700 nm": 15, "700 to 1350 nm": 4.6}, "mean_interband_ε2_from_800_to_2500_nm": 34}, "structure": {"cell": {"a": 3.338, "c": 16.373}, "sites": [["Zr", "1a", 0, 0, 0], ["Zr", "2g", 0, 0, 0.2018], ["Zr", "2g", 0, 0, 0.4035], ["Ir", "1d", 0.5, 0.5, 0.5], ["Zn", "2h", 0.5, 0.5, 0.1004], ["Zn", "2h", 0.5, 0.5, 0.3016]], "relaxed_in": "r²SCAN", "starting_structure": "a calculated one from the Alexandria database"}, "ground_state": {"method": "r²SCAN", "program": "dft", "energy_above_hull_meV_per_atom": 37, "magnetic_order": "none"}, "notes_on_the_results": {"notes": ["The free electrons' plasma energy is 2.89 eV (3.3 across c and 1.8 along c). The plasmon is given for light polarised across c, where the crystal conducts best. That polarisation's ε₁ first rises through zero at 0.74 eV, but with an ε₂ of 42 that is too damped to count as a plasmon. The lowest zero that is sharp, or has little loss, is the plasmon at 15.39 eV.", "Up to 8 eV, the mean ε₂ of the transitions between bands has local peaks of 13 at 4.2 eV and 8.0 at 7.6 eV. For light polarised across c, the ε₂ of the transitions between bands is already over 1 at 0.3 eV, the lowest energy that is looked at, so no onset is given. A clear window, in which it stays under 1 just above the plasmon, is looked for only where the plasmon lies under 5 eV.", "The absorption of a small sphere of it in water has no strong, clear peak between 0.5 and 5 eV, but rises to 62 μm² per μm³ by 5 eV. The sphere's plasmon needs ε₁ near −3.5 and a small ε₂.", "From 0.3 eV, the lowest energy that is looked at, to 0.73 eV, ε₁ is negative for one polarisation and positive for another, and that is the widest of several such stretches. But to count as hyperbolic it has to be larger in size than ε₂ in both, and no such range is 0.05 eV wide. Within that stretch it comes nearest at 0.41 eV, where ε is −42 + 77i across c and 12 + 74i along c."]}, "run_times": {"this_property": ["r²SCAN single point with independent-particle optics (10 atoms, 324 k-points, 162-point k-mesh for the optics, 149 bands, k·p interpolation between the k-points): 1.7 min on 4 vCPUs (AMD EPYC)."]}}